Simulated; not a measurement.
{"formula": "Ba2MgWO6", "space_group": "Fm-3m", "property": "point defect", "of": {"defect": "F on O's site"}, "method": {"name": "HSE06 supercell at one k-point, with the atoms held where r²SCAN left them after a search in PBEsol, and corrected for its size", "program": "VASP 6.6.1, with our DFT code for the band gap and the permittivities, and pydefect 0.10.1 for the correction", "known_error": "Twenty donors' levels were 0.13 eV from measured ones on average, but the eight deeper than 0.1 eV were 0.3 off and the worst 1.2."}, "notes": ["Charges from +1 to −1 were calculated, in a supercell of 60 atoms whose images lie 9.9 Å apart. There, at one mean-value k-point, away from Γ, VASP relaxed eight defect structures with PBEsol, and then, with r²SCAN, the best at each charge that the defect held. A relaxation stops, often at its first step in the second functional, once it is predicted to gain under 4 meV more in the first or 8 meV in the second, and that gain is counted. One that runs out of steps may have up to 50 meV left. The size correction (after Kumagai and Oba) uses a static permittivity of 21.", "Only the nearest neighbours are listed, so longer bonds may be left out.", "In such a compound of W, HSE06's gap may be too wide as well as too narrow, and the levels' depths err with it.", "The remaining notes are on the crystal's structure and ground state.", "In a wide-gap oxide of Ti, V, Nb, Ta, Mo or W, the gap in r²SCAN is typically 0 to 15% below the measured edge of absorption, by our tests."], "caution": "Some of these results are doubtful; see the notes after them.", "values": {"host_band_gap_eV": 4.32, "stable_charges": [1, 0], "further_charges_may_be_stable": true, "transition_levels": [{"charges": "+1/0", "above_valence_band_eV": null, "below_conduction_band_eV": null}]}, "structure": {"cell": {"a": 8.113}, "sites": [["Ba", "8c", 0.25, 0.25, 0.25], ["Mg", "4a", 0, 0, 0], ["W", "4b", 0.5, 0.5, 0.5], ["O", "24e", 0.262, 0, 0]], "relaxed_in": "r²SCAN", "starting_structure": "a measured one from the Crystallography Open Database"}, "ground_state": {"method": "r²SCAN", "program": "our DFT code", "energy_above_hull_meV_per_atom": 0, "magnetic_order": "none"}, "notes_on_the_results": {"notes": ["VASP then ran HSE06 on two of the defect's structures and on the perfect cell, with the atoms held. Those are the states that were stable in r²SCAN or might become so, and the hybrid hasn't tested any other charge. The valence-band top is the perfect cell's highest level, moved by r²SCAN's step from its k-point to the true top, and the gap of 4.3 eV is HSE06's by our DFT code. These values leave out spin–orbit coupling, which narrows the ground state's gap by 0.03 eV.", "As the Fermi level rises through the gap, the defect's charge goes from +1 to 0. (+1/0) isn't settled: at a charge of 0, the study in r²SCAN, with self-interaction taken out, traps its electron, and the hybrid binds it less than that study does, and by under 0.6 eV if at all, on a structure from that study. It isn't known whether the defect can turn negative.", "Counting from the valence-band top, the study from r²SCAN's energies, in the same gap, has (+1/0) at 3.38 eV. That study's energy at a charge of 0 isn't plain r²SCAN's, whose self-interaction tends to spread a carrier. The trapped electron's energy is taken from its orbital, as calculated in the same structure without that carrier.", "At a charge of +1, it has 1 Mg at 2.09 Å, 1 W at 2.23 Å and 4 Ba at 2.89 Å, where O had 1 W at 1.93 Å, 1 Mg at 2.13 Å and 4 Ba at 2.87 Å.", "With self-interaction taken out, the study in r²SCAN traps an electron 0.94 eV from the conduction-band bottom, at a charge of 0. Methods can differ by half an eV or more on such a carrier, even on one structure.", "At a charge of −1 the extra electrons spread widely from each of the search's usual starting structures that settled in PBEsol, whose conduction band lies too low. So three distorted starting structures were relaxed again at a k-point where that band lies 0.07 eV higher. None gave a settled structure with those electrons localised in the gap. A DX centre isn't ruled out.", "These further numbers aren't settled. A state at a charge of 0 isn't counted, since a carrier is bound less than in r²SCAN with its self-interaction taken out. If it is counted, then by HSE06's own states, at +1 and 0, (+1/0) lies 0.58 eV below the conduction-band bottom.", "No starting structure put a second electron into the first one's distortion, so a state with two may lie lower than any here, which would deepen its level or add one."]}, "run_times": {"this_property": ["Our DFT code, HSE06 single point (10 atoms, 4×4×4 k-mesh): 11 s on 16 vCPUs (AMD EPYC).", "Our DFT code, r²SCAN single point with band energies (10 atoms, 5×5×5 k-mesh, bands at 4 k-points): 7 s on 4 vCPUs (Intel Xeon Platinum 8488C).", "Our DFT code, r²SCAN DFPT Γ-point phonons, permittivity and Born charges with their ground state (10 atoms, 4×4×4 k-mesh, further k-points of its own for the field's response): 27 s on 4 vCPUs (AMD EPYC).", "pydefect, finite-size charge corrections, 11 runs: 2 to 3 s each on 4 vCPUs (AMD EPYC), summing to 29 s.", "Its runs, timed or not, include those on the perfect crystal, and the semilocal search for the defect's structures."]}}